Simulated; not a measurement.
{"property": "binding of a point defect to a dislocation", "host": "Si", "host_structure": "diamond-cubic", "dislocation": "Lomer edge dislocation", "burgers_vector": "1/2⟨110⟩, 3.85 Å long", "line": "⟨110⟩", "glide_plane": "{001}", "form": "5/7 ring (rings as seen along the line)", "defect": "interstitial Zn", "series": ["Interstitials at the Lomer edge dislocation in Si, by defect", "Interstitial Zn at the dislocations of Si, by dislocation", "Interstitial Zn at the Lomer edge dislocation in diamond-cubic elements, by host"], "definition": "The defect's energy in the perfect crystal less that at its best place found at the core, each over the same cell without it, so that a positive value means attraction. The defect is defined by the atoms added and removed, and may take any shape. The main value has the Fermi level at the middle of each method's own gap, and on each side the charge that HSE06 makes stable there, among those found. The cores' own bands keep their filling.", "cell": "A periodic cell of 560 atoms, 15.4 Å long along the line, has two straight dislocations of opposite sign. Each lies 19 Å from the nearest other, and the cell was strained to cancel its mean stress, except along the line. One dislocation takes the defect.", "method": "Plane-wave PAW DFT in our DFT code, at 0 K, with no vibrations or spin–orbit coupling. Every run has a cutoff of 330 eV (the middle of its fade, and below the program's default for many elements) and Gaussian smearing of 0.01 eV. r²SCAN relaxed the structures, at its own lattice. The values in HSE06 and a dielectric-dependent r²SCAN hybrid (8.5% exact exchange, which is 1/ε∞ in r²SCAN) are single points on those. Each supercell's energy follows our DFT code's search for lower electronic states, magnetic ones included. The reference is a perfect supercell of 576 atoms with the same length along the line. Forces are under 0.02 eV/Å, at the k-point (¼, ¼, ¼). Charged cells have Kumagai and Oba's correction, with r²SCAN's static permittivity (a mean of 11.7), and the two cells are aligned by the potential at the atoms farthest from the cores. A charge counts only where our own test finds its carriers bound to the defect, and not spread through the cell or along a core. A carrier that only a hybrid's own relaxation would trap is missed.", "search": "At the core the learned potential PET-MAD made 96 relaxations, from unlike hollows and other places and from random leaps. At each charge of the main search another learned potential relaxed 76 starts. In 40 more in all, the interstitial had changed places with a near atom. DFT relaxed 14 structures: the lowest of those, and at other charges its own lowest, and some for their likeness to the crystal's best. The perfect crystal was searched likewise, with 6 in DFT.", "known_errors": "This kind of calculation missed its small check against measurements. In Si, r²SCAN binds neutral O 44% and neutral B 90% more strongly than measured, and neutral Au 53% more weakly, though measurements average over sites. A weaker check of sites, mostly against images of nitride alloys, passed with 9 of 10: in eight cases in GaN, AlN and diamond (four from one experiment) r²SCAN puts the solute on the observed side of the core, as its size alone would, and in GaN it picks the dislocation that gathers more Al, but not the one that gathers more Mg. Binding energies in other hosts, and the charge levels, are unchecked. In 15 repeats, a cell with 1.8 times the atoms changed r²SCAN's binding by 0.025 eV (3%) on average, and by up to 0.08 eV (20%) for a charged dopant in GaAs. In 5, a longer line changed it by 0.016 eV (1%) on average. In 29 random cases, two searches from different seeds, one twice as wide and neither with exchanges of atoms, gave main values within 0.05 eV in 25. For a vacancy and an interstitial in SiC they differed by 0.6 and 0.7 eV (19 and 66%). In 6 cases the energy at some charge differed by over 0.1 eV, so the other charges and the levels are less sure. On 67 bindings in 14 semiconductors, r²SCAN in VASP differed by 0.024 eV (2%) on average, and at most by 0.18 eV (43%), for Cu in InP. That leaves out five in which VASP ended in another spin state, and those in which it gave no value. In 58 tests of r²SCAN, PBEsol and RPBE on small cells, these settings gave forces within 0.5% of those at 600 eV with the default cores.", "doubts": ["Some of these results are doubtful; see the notes after them."], "charge": {"at_the_core": 0, "in_the_perfect_crystal": 1}, "binding_energy_eV": {"r²SCAN": 1.29, "HSE06": 1.32, "dielectric-dependent r²SCAN hybrid": 1.27}, "agreement": "All find attraction. They span 0.05 eV, or 4% of their mean size.", "by_charge": {"+2": {"r²SCAN at the core": "10 Si at 2.41–2.75 Å, 0.0 μB, and metastable, as freeing carriers to a band gains 0.84 eV", "r²SCAN in the perfect crystal": "10 Si at 2.46–2.77 Å, 0.0 μB"}, "+1": {"r²SCAN at the core": "leaves holes in a band", "r²SCAN in the perfect crystal": "10 Si at 2.46–2.76 Å, 1.0 μB"}, "0": {"r²SCAN at the core": "10 Si at 2.69–3.08 Å, 0.0 μB", "r²SCAN in the perfect crystal": "10 Si at 2.45–2.76 Å, 0.0 μB", "binding_eV": {"r²SCAN": 1.3, "HSE06": 1.48}}, "−2": {"r²SCAN at the core": "leaves electrons in a band", "r²SCAN in the perfect crystal": "not calculated"}}, "charge_levels": {"about": "Transitions between the charges that count, in eV above the perfect crystal's valence edge, so with no shallow, hydrogen-like ones. HSE06 has only the charges that r²SCAN makes stable in or near its gap, at the core or in the crystal. The core's are given only within the window in which the clean core stays neutral, as judged by the clean array's bands and by opening a bond to trap two carriers.", "r²SCAN": {"crystal's_gap": 0.77, "in_the_perfect_crystal": {"+2/+1": 0.03, "+1/0": 0.4}, "window": [0.21, 0.54], "at_the_core": "none found", "binding_eV_with_the_Fermi_level_at_the_window's_ends": [1.11, 1.3]}, "HSE06": {"crystal's_gap": 1.15, "in_the_perfect_crystal": {"+2/+1": 0.34, "+1/0": 0.74}, "window": [0.23, 0.93], "at_the_core": "none found", "binding_eV_with_the_Fermi_level_at_the_window's_ends": [0.86, 1.48]}}, "structures_in_r²SCAN": {"about": "Of the main states. Atoms are given in Å from the guest, with z along the line, and at the core y normal to {001}. The crystal's nearest neighbours are 2.36 Å apart. An interstitial's clean site is the six nearest atoms of the clean cell. A Löwdin charge depends on its basis, and suits only a comparison of the two places.", "clean_core": {"period_ang": 3.85, "in_7.70_ang_of_line": {"rings_of_3_4_5_or_7_atoms": {"5": 4, "7": 4}, "atoms_without_their_four_usual_neighbours": {}}, "shortest_and_longest_bonds_ang": {"Si–Si": [2.27, 2.56]}, "least_and_greatest_bond_angle_deg": [96, 129]}, "at_the_core": {"ang_from_the_core's_middle": 1.2, "side": "away from the extra half-plane (stretched)", "clean_site's_Voronoi_volume_percent_over_the_crystal's": 9.2, "electron's_potential_energy_at_the_clean_site_over_the_far_atoms'_eV": -0.26, "nearest_atoms": "10 Si at 2.69–3.08 Å", "host_atoms_that_moved_over_0.3_bonds": 0, "Lowdin_charge_e": 0.91, "moment_added_to_the_cell_muB": 0.0, "atoms": ["Zn 0.00 0.00 0.00", "Si 0.01 -1.89 -1.91", "Si 0.01 -1.89 1.91", "Si -2.67 0.66 0.00", "Si -1.21 2.48 0.00", "Si 2.68 0.66 0.00", "Si 1.22 2.48 0.00", "Si -2.26 -0.70 -1.94", "Si -2.26 -0.70 1.95", "Si 2.28 -0.70 -1.94", "Si 2.28 -0.70 1.94", "Si 0.01 -3.39 0.00"]}, "in_the_perfect_crystal": {"nearest_atoms": "10 Si at 2.46–2.76 Å", "host_atoms_that_moved_over_0.3_bonds": 0, "Lowdin_charge_e": 1.24, "moment_added_to_the_cell_muB": 1.0, "guest's_Hirshfeld_moment_muB": 0.15, "charge_correction_eV": 0.07, "atoms": ["Zn 0.00 0.00 0.00", "Si 1.16 -0.82 -2.01", "Si 1.16 -0.82 2.01", "Si -2.32 -0.82 0.00", "Si 0.00 2.46 0.00", "Si -1.13 -1.59 -1.95", "Si 1.13 1.60 -1.95", "Si 2.25 -1.59 0.00", "Si -1.13 -1.59 1.95", "Si 1.13 1.60 1.95", "Si -2.26 1.60 0.00"]}}, "notes_on_the_results": {"doubts": ["So whatever happens over about 5 Å from a core may owe more to the cell than to a lone dislocation."]}, "run_times": ["r²SCAN relaxation of the host alone in the dipole's cell, with a search for lower electronic states, in our DFT code (560 atoms): 302 s on 32 vCPUs (AMD EPYC).", "a search of a defect's sites and shapes, with the learned potential PET-MAD, 2 runs (560 to 576 atoms): 357 to 436 s each on 16 vCPUs (AMD EPYC).", "r²SCAN relaxation of the defect in the dipole's cell, with a search for lower electronic states, in our DFT code, 11 runs (561 atoms): 309 to 3,493 s each on 32 vCPUs (AMD EPYC, Intel Xeon).", "relaxations with a learned potential, and not DFT, 12 runs (561 to 577 atoms): 4 to 15 s each on one shared H100.", "HSE06 single point of the defect in the dipole's cell, with a search for lower electronic states, in our DFT code, 2 runs (561 atoms): 45 to 46 s each on one H100.", "HSE06 single point of the host alone in the dipole's cell, with a search for lower electronic states, in our DFT code (560 atoms): 49 s on one H100.", "r²SCAN relaxation of carriers that the clean core traps, in the dipole's cell, with a search for lower electronic states, in our DFT code, 2 runs (560 atoms): 529 to 591 s each on 32 vCPUs (AMD EPYC).", "dielectric-dependent r²SCAN hybrid single point of the defect in the dipole's cell, with a search for lower electronic states, in our DFT code (561 atoms): 59 s on one H100.", "dielectric-dependent r²SCAN hybrid single point of the host alone in the dipole's cell, with a search for lower electronic states, in our DFT code (560 atoms): 56 s on one H200.", "r²SCAN relaxation of the host alone in the perfect supercell, with a search for lower electronic states, in our DFT code (576 atoms): 321 s on 32 vCPUs (AMD EPYC).", "r²SCAN relaxation of the defect in the perfect supercell, with a search for lower electronic states, in our DFT code, 6 runs (577 atoms): 332 to 1,113 s each on 32 vCPUs (AMD EPYC, Intel Xeon).", "HSE06 single point of the defect in the perfect supercell, with a search for lower electronic states, in our DFT code, 3 runs (577 atoms): 46 to 49 s each on one H100.", "HSE06 single point of the host alone in the perfect supercell, with a search for lower electronic states, in our DFT code (576 atoms): 47 s on one H100.", "dielectric-dependent r²SCAN hybrid single point of the defect in the perfect supercell, with a search for lower electronic states, in our DFT code (577 atoms): 61 s on one H100.", "dielectric-dependent r²SCAN hybrid single point of the host alone in the perfect supercell, with a search for lower electronic states, in our DFT code (576 atoms): 56 s on one H200.", "r²SCAN relaxation of the defect in the dipole's cell, with a search for lower electronic states, in our DFT code, 3 runs (561 atoms): 27 to 193 s each on one H100."]}